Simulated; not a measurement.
{"formula": "CoSi", "space_group": "P2_13", "property": "the elastic constants, and the bulk, shear and Young's moduli", "method": {"name": "small strains, starting from the crystal as relaxed in PBE+D3", "program": "our DFT code", "run_in": "PBE+D3", "as_run": ["Our DFT code strained the relaxed crystal, in PBE+D3."], "in_general": "The cell is strained slightly along each independent direction, its atoms are relaxed, and the elastic constants are read from the stresses, in the ground state's own method and magnetic order. The moduli are Hill's means for a dense polycrystal at 0 K. They say how a perfect crystal gives at first, and nothing of when it yields or breaks. Our DFT code, VASP or ABINIT gives the forces and stresses, and our own scripts fit the constants to them. Outside our DFT code they also relax the atoms, and they correct VASP's stress for its cutoff."}, "notes": ["Our DFT code strained the relaxed crystal, in PBE+D3."], "structure": {"cell": {"a": 4.381}, "sites": [["Co", "4a", 0.1039, 0.1039, 0.1039], ["Si", "4a", 0.4064, 0.4064, 0.4064]], "relaxed_in": "PBE+D3", "starting_structure": "a measured one from the Crystallography Open Database"}, "values": {"bulk_modulus_in_GPa": 242, "shear_modulus_in_GPa": 131, "Young's_modulus_in_GPa": 332}, "notes_on_the_results": {"notes": ["Elastic constants in GPa (atoms relaxed under strains of about 2%): C₁₁ = 413, C₁₂ = 157, C₄₄ = 133.", "A polycrystal, by Hill's mean: bulk modulus 242 GPa, shear modulus 131 GPa, Young's modulus 332 GPa, Poisson's ratio 0.27."]}, "run_times": {"this_calculation": ["Our DFT code, PBE+D3 relaxation in a fixed cell for the elastic constants, 2 runs (8 atoms, 16×16×16 k-mesh): 2.5 min (4 steps) and 2.9 min (5 steps) on 16 vCPUs (Intel Xeon)."]}}